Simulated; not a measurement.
{"formula": "SrEr2Se4", "space_group": "Pnma", "property": "band gap", "method": {"name": "HSE06, without phonons or spin–orbit coupling", "program": "our DFT code", "known_error": "In our tests on six semiconductors with 4f electrons in the core, HSE06's gap was narrower than the measured one, mostly an edge of absorption, by 0.35 eV on average and by up to 0.6."}, "notes": ["Real 4f levels can lie within the gap, and absorb light below it.", "The remaining notes are on the crystal's structure and ground state.", "Er is calculated as trivalent, with its 4f electrons held in the core, so their moment and levels are left out. Its PAW file is pslibrary's, regenerated with an added f projector that was set by agreement with VASP."], "values": {"band_gap_eV": 2.16, "gap_type": "direct", "valence_top_at": "Γ", "conduction_bottom_at": "Γ", "least_direct_gap_eV": 2.16}, "structure": {"cell": {"a": 12.456, "b": 4.083, "c": 14.763}, "sites": [["Sr", "4c", 0.2402, 0.25, 0.1657], ["Er", "4c", 0.0622, 0.25, 0.3895], ["Er", "4c", 0.0829, 0.25, 0.9021], ["Se", "4c", 0.0904, 0.25, 0.5772], ["Se", "4c", 0.2948, 0.25, 0.83], ["Se", "4c", 0.3709, 0.25, 0.5299], ["Se", "4c", 0.4732, 0.25, 0.2843]], "relaxed_in": "r²SCAN+rVV10", "starting_structure": "a calculated one from the Materials Project"}, "ground_state": {"method": "r²SCAN+rVV10", "program": "our DFT code", "energy_above_hull_meV_per_atom": 0, "band_gap_eV": 1.75, "magnetic_order_without_4f_moments": "none"}, "run_times": {"this_property": ["Our DFT code, HSE06 single point with band energies (28 atoms, 12 k-points, bands at 3 k-points): 5.1 min on 32 vCPUs (AMD EPYC)."]}}